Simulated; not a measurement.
{"formula": "InAs", "space_group": "F-43m", "property": "point defect", "of": {"defect": "Li on In's site"}, "method": {"name": "HSE06 supercell at one k-point, with the atoms relaxed from where r²SCAN+rVV10 left them after a search in PBEsol, and corrected for its size, with r²SCAN+rVV10's changes of energy in a larger supercell of 128 atoms", "program": "VASP 6.6.1, with our DFT code for the band gap and the permittivities, and pydefect 0.10.1 for the correction", "known_error": "This sort of defect wasn't checked systematically, but donors' levels deeper than 0.1 eV were 0.3 eV from measured ones on average, and anion vacancies' 0.5 eV; those tests had no larger supercell and no relaxation in the hybrid. This method failed a later check on impurities in Ge, which was that check's only host with a gap under 1 eV. It missed 9 of 19 measured levels, and we allowed at most a fifth. With each missed one put at a band edge, it was off by 31% of the gap on average, and a guess of mid-gap by 24%. That leaves out 11 more, which it hadn't settled or hadn't been run for."}, "notes": ["Only the nearest neighbours are listed, so longer bonds may be left out.", "A shallow level's depth isn't the hybrid's own, since the model takes its mass and permittivity from the study in r²SCAN."], "caution": "Some of these results are doubtful; see the notes after them.", "values": {"host_band_gap_eV": 0.43, "stable_charges": [0, -1, -2], "further_charges_may_be_stable": true, "transition_levels": [{"charges": "0/-1", "above_valence_band_eV": 0.02, "below_conduction_band_eV": 0.4, "kind": "shallow acceptor"}, {"charges": "-1/-2", "above_valence_band_eV": 0.09, "below_conduction_band_eV": 0.34, "kind": "shallow acceptor"}]}, "structure": {"cell": {"a": 6.082}, "sites": [["In", "4a", 0, 0, 0], ["As", "4c", 0.25, 0.25, 0.25]], "relaxed_in": "r²SCAN+rVV10", "starting_structure": "a measured one from the Crystallography Open Database"}, "ground_state": {"method": "r²SCAN+rVV10", "program": "our DFT code", "energy_above_hull_meV_per_atom": 0, "magnetic_order": "none"}, "notes_on_the_results": {"notes": ["Charges from 0 to −2 were calculated, in a supercell of 54 atoms whose images lie 12.9 Å apart. There, at one mean-value k-point, away from Γ, VASP relaxed eight defect structures with PBEsol, and then, with r²SCAN+rVV10, the best at each charge that the defect held. A relaxation stops, often at its first step in the second functional, once it is predicted to gain under 4 meV more in the first or 8 meV in the second, and that gain is counted. One that runs out of steps may have up to 50 meV left. The size correction (after Kumagai and Oba) uses a static permittivity of 14.9, from our DFT code's perturbation theory with r²SCAN. That functional gives this crystal a direct gap of only 0.15 eV, so the permittivity is a rough one, from a coarse k-mesh that avoids the points of high symmetry.", "VASP then relaxed the perfect cell and two of the defect's structures in HSE06, on the same lattice but without dispersion forces. The perfect cell's atoms hardly moved. The valence-band top is the perfect cell's highest level, moved by r²SCAN's step from its k-point to the true top, and the gap of 0.4 eV is HSE06's by our DFT code.", "With r²SCAN+rVV10, VASP also relaxed the states that are stable or nearly so in a larger supercell, of 128 atoms whose images lie 17.2 Å apart, and corrected them likewise. That changed their energies by +0.01 eV at −2. HSE06 wasn't run in that cell, and its energies at those charges are given the same changes.", "As the Fermi level rises through the gap, the defect's charge goes from 0 to −1, then −2. (0/−1) is shallow: no deeper state of its hole was found, and a hydrogen-like model with a calculated band mass of 0.37 free-electron masses binds it by roughly 0.023 eV. (−1/−2) is shallow: no deeper state of its hole was found, and a hydrogen-like model with a calculated band mass of 0.37 free-electron masses binds it by roughly 0.09 eV. No positive state was found to be stable in the gap.", "Counting from the valence-band top, the study from r²SCAN+rVV10's energies, in the same gap, has (0/−1) shallow, about 0.023 eV from the valence-band top by a hydrogen-like model; (−1/−2) shallow, about 0.09 eV from the valence-band top by a hydrogen-like model.", "At a charge of −2, it has 4 As at 2.45 to 2.50 Å, where In had 4 As at 2.63 Å.", "In HSE06 some of the charge is in a band at a charge of −1, so that state is left out.", "The defect's own relaxation in HSE06 gained 0.01 eV at −2.", "No run was made at a positive charge, since the search stops where PBEsol shows no level of the defect's own for more holes, so such a state isn't ruled out.", "These further numbers aren't settled. A state at a charge of −1 isn't counted, since some of the charge is in a band. If it is counted, then by HSE06's own states, at −1 and −2, (−1/−2) lies 0.04 eV below the conduction-band bottom. The energy of so spread a hole depends on the cell. At its one k-point, the perfect crystal's highest filled level lies 0.09 eV below the valence-band top, and the hole gains up to 0.09 eV by exchange with itself.", "The functionals r²SCAN+rVV10, HSE06 and DD-RSH-CAM agree that this defect can turn negative (an acceptor level), and that it is stable at a charge of 0, −1 and −2. A level counts here however deep it is, and needn't dope the crystal. Further charges may be stable in each. Of the levels that can be compared, (−1/−2) differs most: r²SCAN+rVV10, HSE06 and DD-RSH-CAM make it shallow by the same hydrogen-like model, and differ by 2% of the gap. These results aren't independent: each hybrid starts from r²SCAN+rVV10's structures and spins and tries no other charge, and r²SCAN+rVV10 takes HSE06's band edges.", "Across a series of dopants on In's site in this crystal, r²SCAN+rVV10 and HSE06 only partly agree on the trend of the levels that both give as values. Among 14 dopants, 27 pairs of those levels have the same charges and lie at least 5% of the gap apart in some functional, and both put 20 of these pairs in the same order. That leaves out any level that one of them doesn't settle, on which they may agree less. On whether a dopant can turn positive, negative, both or neither anywhere in the gap, they agree for 20 of the 21 whose stable charges both give. DD-RSH-CAM has too few of those levels to be compared.", "The remaining notes are on the crystal's structure and ground state.", "In r²SCAN+rVV10, a gap as narrow as this crystal's is often half the real one, or less."]}, "run_times": {"this_property": ["Our DFT code, r²SCAN single point, 2 runs (2 atoms): 2 s (6×6×6 k-mesh) and 6 s (9×9×9 k-mesh) on 4 vCPUs (AMD EPYC 9R45).", "Our DFT code, r²SCAN single point with band energies, 4 runs (2 atoms, 7×7×7 k-mesh): from 3 s (bands at 2 k-points) to 5 s (bands at 4 k-points) on 4 vCPUs, summing to 16 s.", "Our DFT code, HSE06 single point with band energies, 2 runs (2 atoms, 7×7×7 k-mesh): 5 s (bands at 1 k-point) and 17 s (bands at 2 k-points) on 16 vCPUs (AMD EPYC).", "Our DFT code, r²SCAN DFPT permittivity and Born charges with their ground state (2 atoms, 5×5×5 k-mesh): 16 s on 4 vCPUs (Intel Xeon Platinum 8488C).", "Our DFT code, r²SCAN DFPT Γ-point phonons with their ground state (2 atoms, 5×5×5 k-mesh): 31 s on 4 vCPUs (Intel Xeon Platinum 8259CL).", "pydefect, finite-size charge corrections, 9 runs: 2 to 3 s each on 4 vCPUs, summing to 19 s.", "Its runs, timed or not, include those on the perfect crystal, and the semilocal search for the defect's structures."]}}